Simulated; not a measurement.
{"formula": "V6Rh12Zn", "space_group": "R-3", "property": "optical response and colour of a metal", "method": {"name": "r²SCAN", "program": "dft", "known_error": "In our tests on 21 metals, its reflectance near 633 nm missed the measured one by 4 percentage points in the median, but by 19 to 28 in copper, TiN and AuAl₂, and in an earlier test by 38 in VN."}, "notes": ["The spectrum is that of independent particles, without local fields or spin–orbit coupling. The free electrons' damping isn't calculated, but taken as 0.1 eV. The transitions between bands are smeared by 0.1 eV, and their lifetimes, which would smooth peaks and dips, are left out.", "A reflectance is a flat surface's at normal incidence, and the colour is that of its mirror reflection in daylight. They and ε are means over polarisations. The film is free-standing and has that mean ε, and the sunlight is AM1.5G. The sphere is far smaller than the wavelength, and a value for a range is a mean over photon energy.", "The lowest plasmon is taken as the first energy at which ε₁ rises through zero with an ε₂ under 2, or under 5 if that zero is sharp. The strongest peak of energy loss can lie far higher. Over 8 eV ε₁ often grazes zero, so the plasmon can be many eV wide, and another zero could have counted. Its energy hasn't been tested against measurement."], "caution": "The crystal's structure or ground state is in some doubt; see the notes after the results.", "values": {"unscreened_plasma_energy_of_free_electrons_eV": 2.16, "least_unscreened_plasma_energy_over_polarisations_eV": 2.06, "polarisation_of_plasmon_and_onset": "along c", "lowest_plasmon_eV": 11.26, "interband_onset_eV": null, "reflectance_percent": {"450 nm": 71, "550 nm": 70, "633 nm": 70, "650 nm": 70}, "permittivity_at_633_nm": {"ε1": -9.0, "ε2": 49}, "interband_ε2": {"0.5 eV": 143, "0.75 eV": 95, "1 eV": 73, "1.25 eV": 62, "1.5 eV": 59, "2 eV": 48, "3 eV": 23, "5 eV": 7.5}, "plasmonic_quality_−ε1/ε2_at_633_nm": 0.18, "colour_CIELAB": {"L*": 87, "a*": 0, "b*": 0, "C*": 0}, "sunlight_absorbed_by_an_opaque_piece_percent": 29, "daylight_through_a_10_nm_film_percent": 8, "width_of_hyperbolic_range_eV": 0.0, "absorption_of_a_small_sphere_in_water_um2_per_um3": {"400 to 700 nm": 7.1, "700 to 1350 nm": 2.3}, "mean_interband_ε2_from_800_to_2500_nm": 81}, "structure": {"cell": {"a": 11.68, "c": 6.549}, "sites": [["V", "18f", 0.0239, 0.2672, 0.3449], ["Rh", "18f", 0.0083, 0.1416, 0.6608], ["Rh", "18f", 0.0635, 0.5626, 0.6688], ["Zn", "3a", 0, 0, 0]], "relaxed_in": "r²SCAN", "starting_structure": "a calculated one from the Alexandria database"}, "ground_state": {"method": "r²SCAN", "program": "dft", "energy_above_hull_meV_per_atom": 86, "magnetic_order": "none", "kind_of_order_is_decided_in_this_method": false}, "notes_on_the_results": {"notes": ["The free electrons' plasma energy is 2.16 eV (2.1 across c and 2.3 along c). The plasmon is given for light polarised along c, where the crystal conducts best. That polarisation's ε₁ first rises through zero at 0.84 eV, but with an ε₂ of 81 that is too damped to count as a plasmon. The lowest zero that is sharp, or has little loss, is the plasmon at 11.26 eV.", "For light polarised along c, the ε₂ of the transitions between bands is already over 1 at 0.3 eV, the lowest energy that is looked at, so no onset is given. A clear window, in which it stays under 1 just above the plasmon, is looked for only where the plasmon lies under 5 eV.", "At 633 nm, depending on the polarisation, it reflects 69% across c and 72% along c, a contrast of 3 points.", "The absorption of a small sphere of it in water has no strong, clear peak between 0.5 and 5 eV, but rises to 57 μm² per μm³ by 5 eV. The sphere's plasmon needs ε₁ near −3.5 and a small ε₂.", "From 1.32 eV to 1.69 eV, ε₁ is negative for one polarisation and positive for another, and that is the widest of several such stretches. But to count as hyperbolic it has to be larger in size than ε₂ in both, and no such range is 0.05 eV wide. Within that stretch it comes nearest at 1.48 eV, where ε is 4.4 + 57i across c and −5.3 + 64i along c.", "The remaining notes are on the crystal's structure and ground state.", "The magnetic order is undecided, since the lowest states are too close to rank with confidence."]}, "run_times": {"this_property": ["r²SCAN single point with independent-particle optics (19 atoms, 256 k-points, 321 bands, k·p interpolation between the k-points): 57 s on 16 vCPUs (AMD EPYC)."]}}